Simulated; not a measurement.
{"formula": "Ni3Ti3Te2O16", "space_group": "Cm", "property": "band gap", "method": {"name": "HSE06, without phonons or spin–orbit coupling, but for the values that name the coupling", "program": "dft", "known_error": "In our tests on 44 magnetic insulators of 3d metals, HSE06 missed the measured gap, mostly an edge of absorption, by 0.7 eV on average, and was usually too wide."}, "notes": ["HSE06 can hold up moments and open a false gap in a compound that is really a metal, as many with one d electron or a mixed valence are.", "That is with the moments along c, and is only an estimate, since a magnet's band edges may be other states in the two methods.", "Coordinates of k are in the reciprocal axes of the conventional cell.", "The remaining notes are on the crystal's structure and ground state.", "r²SCAN+U can choose the wrong magnetic order, or give one to a crystal that really has none."], "caution": "The crystal's structure or ground state is in some doubt; see the notes after the results.", "structure": {"cell": {"a": 10.315, "b": 5.848, "c": 9.12, "beta": 90.9}, "sites": [["Ni", "2a", 0, 0, 0], ["Ni", "4b", 0.0824, 0.2536, 0.5023], ["Ti", "2a", 0.3303, 0, 0.5121], ["Ti", "4b", 0.2579, 0.2512, 0.0043], ["Te", "2a", 0.5099, 0, 0.7782], ["Te", "2a", 0.8461, 0, 0.2832], ["O", "2a", 0.0089, 0, 0.3867], ["O", "2a", 0.1632, 0, 0.5951], ["O", "2a", 0.1769, 0, 0.093], ["O", "2a", 0.3546, 0, 0.9005], ["O", "2a", 0.5058, 0, 0.4069], ["O", "2a", 0.6468, 0, 0.6306], ["O", "2a", 0.6979, 0, 0.1421], ["O", "2a", 0.8231, 0, 0.895], ["O", "4b", 0.0891, 0.2639, 0.8904], ["O", "4b", 0.2687, 0.2619, 0.397], ["O", "4b", 0.4066, 0.2767, 0.1432], ["O", "4b", 0.4249, 0.2145, 0.6444]], "relaxed_in": "r²SCAN+U (U = 2.4 eV on Ni and 1.4 eV on Ti)", "starting_structure": "a calculated one from the Alexandria database"}, "values": {"band_gap_eV": 1.64, "gap_type": "direct", "valence_top_at": "zone-boundary point k = (0.5, 0.5, 0)", "conduction_bottom_at": "zone-boundary point k = (0.5, 0.5, 0)", "least_direct_gap_eV": 1.64, "band_gap_with_spin_orbit_eV": 1.64, "sizes_of_the_largest_moments_within_atomic_spheres_μB": {"Ni": 1.69, "O": 0.2}}, "ground_state": {"method": "r²SCAN+U", "program": "dft", "energy_above_hull_meV_per_atom": 123, "band_gap_eV": 0.43, "band_gap_with_spin_orbit_eV": 0.43, "magnetic_order": "ferromagnetic", "kind_of_order_is_decided_in_this_method": false}, "notes_on_the_results": {"notes": ["Both edges belong to the majority spin.", "The conduction bands are as low at the zone-boundary point k = (0.5, 0.5, −0.5), to within 0.01 eV.", "Spin–orbit coupling doesn't change the gap in r²SCAN+U on this structure, and so is taken not to change HSE06's.", "The coupling changes the ground state's gap by at most a third, and on average narrows its direct gaps by under a third of the least one, so the bands are taken not to be inverted by it.", "The remaining notes are on the crystal's structure and ground state.", "The magnetic order is undecided, since the lowest states are too close to rank with confidence."]}, "run_times": {"this_property": ["HSE06 single point with band energies (24 atoms, 30 k-points, bands at 5 k-points, spin-polarised): 98 s on 16 vCPUs (AMD EPYC)."]}}